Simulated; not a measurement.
{"formula": "Sc2ZrAu3", "space_group": "P2/m", "property": "Bader charges", "method": {"name": "r²SCAN, with Bader's analysis of the density", "program": "our DFT code", "known_error": "In our tests on over 100 crystals, our DFT code's and VASP's mean charges of an element differed by 0.01 e in the median, and by about 0.3 e at most, in perchlorates, where our DFT code's match a calculation with all the electrons."}, "notes": ["A Bader charge is not an oxidation state: in a salt it's usually smaller, and in an alloy it also counts how the atoms share the space.", "Our own script averages the atoms' charges, and gives any maximum of the density on a bond between two like atoms of a non-metal or metalloid to those atoms.", "Electrons between the atoms, as in an electride, count as an atom's unless the density has a maximum there.", "The values leave out spin–orbit coupling.", "The remaining notes are on the crystal's structure and ground state.", "r²SCAN can give a metal moments that are too large, or that the real one lacks, and can choose the wrong order."], "caution": "The crystal's structure or ground state is in some doubt; see the notes after the results.", "structure": {"cell": {"a": 4.931, "b": 3.307, "c": 7.431, "beta": 105.12}, "sites": [["Sc", "2m", 0.2946, 0, 0.665], ["Zr", "1a", 0, 0, 0], ["Au", "1e", 0.5, 0.5, 0], ["Au", "2n", 0.2319, 0.5, 0.3362]], "relaxed_in": "r²SCAN", "starting_structure": "a calculated one from the Alexandria database"}, "values": {"mean_charges_e": {"Sc": 1.63, "Zr": 1.53, "Au": -1.6}, "mean_basin_volumes_Å3": {"Sc": 11.1, "Zr": 15.1, "Au": 26.6}}, "ground_state": {"method": "r²SCAN", "program": "our DFT code", "energy_above_hull_meV_per_atom": 45, "magnetic_order": "ferromagnetic", "kind_of_order_is_decided_in_this_method": false}, "notes_on_the_results": {"notes": ["The remaining notes are on the crystal's structure and ground state.", "The crystal's relaxation began in space group Cmmm with 6 atoms in the primitive cell, and didn't keep that symmetry.", "The magnetic order is undecided, since an order that lay near or below parallel spins in rougher runs has no final run on this structure."]}, "run_times": {"this_property": ["Our DFT code, r²SCAN single point with Bader charges (24 atoms, 192 k-points, spin-polarised): 2.6 min on 16 vCPUs (AMD EPYC)."]}}